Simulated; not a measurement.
{"formula": "Rb2PdTe2", "space_group": "Immm", "property": "large polarons", "method": {"name": "r²SCAN+rVV10, by Fröhlich's model and Feynman's solution of it, from the band masses, the Born charges and the vibrations at Γ, with the response to a field in r²SCAN", "program": "dft", "known_error": "In our tests on six simple semiconductors and halides, the electrons' coupling lay within 20% of the value that follows from measurements in five (listed by Devreese, arXiv:cond-mat/0004497) and was half of it in CuCl (whose measured phonon we took from memory), and holes, edges of d or f bands and compounds of Pb, Bi or Po weren't tested."}, "notes": ["Spin–orbit coupling is left out. Where an edge is made of the levels of Te, other than s levels, it can change that carrier's mass severalfold, and the other values change with the mass.", "Masses are in electron masses, at the polar phonons' energy from each band edge, and α is the Fröhlich coupling. The model leaves out short-range forces, which can trap a carrier whatever its α.", "Here k is in the reciprocal vectors of the cell that is given.", "The remaining notes are on the crystal's structure and ground state.", "Without spin–orbit coupling, a narrow gap in r²SCAN+rVV10 of a compound of Sb, Te, Hg or Tl can be too wide as well as too narrow.", "With spin–orbit coupling a gap in r²SCAN+rVV10 is usually too narrow, so it needn't be nearer the real one than the gap without."], "caution": "Some of these results are doubtful; see the notes after them.", "values": {"electron_frohlich_coupling": 1.34, "electron_polaron_binding_meV": 17, "electron_polaron_mass_m_e": 0.62, "hole_frohlich_coupling": 1.75, "hole_polaron_binding_meV": 22, "hole_polaron_mass_m_e": 1.1, "mean_longitudinal_polar_phonon_meV": 12}, "structure": {"cell": {"a": 4.028, "b": 8.082, "c": 10.614}, "sites": [["Rb", "4i", 0, 0, 0.3013], ["Pd", "2b", 0, 0.5, 0.5], ["Te", "4g", 0, 0.2155, 0]], "relaxed_in": "r²SCAN+rVV10", "starting_structure": "a calculated one from the Materials Project"}, "ground_state": {"method": "r²SCAN+rVV10", "program": "dft", "energy_above_hull_meV_per_atom": 0, "magnetic_order": "none"}, "notes_on_the_results": {"notes": ["ε∞ is 6.65 and ε₀ is 9.36, and 1/ε∞ − 1/ε₀, as a mean over directions, is 0.0486. The longitudinal polar modes that screen most lie between 8 and 15 meV.", "Electrons, at a point near k = (0.27, 0.51, 0): the conductivity mass is 0.47, and α uses ⟨√m⟩² = 0.57. Summed over the polar modes, α is 1.34, and with a mean phonon of 12 meV the length √(ħ/2mω) is 23.1 Å. The polaron is bound by 17.0 meV, and its mass is 0.62. With the band's anisotropy, the coupling adds to the polaron's mass, to first order, as α = 1.54 would in a round band. By direction and band, the masses run from about 0.31 to 3.2 or more, so one mass stands for them only roughly.", "Holes, at Γ: the conductivity mass is 0.57, and α uses ⟨√m⟩² = 1.2. Summed over the polar modes, α is 1.75, and with a mean phonon of 12 meV the length √(ħ/2mω) is 16.0 Å. The polaron is bound by 22.4 meV, and its mass is 1.1. With the band's anisotropy, the coupling adds to the polaron's mass, to first order, as α = 3.15 would in a round band. By direction and band, the masses run from about 0.19 to 7.0 or more, so one mass stands for them only roughly.", "Each band within 0.12 eV of an edge is calculated out to 0.4 Å⁻¹ from it, and interpolated smoothly between the calculated directions. The conductivity mass is from the carriers' mean squared speed in those bands, by Boltzmann's weights. Their kT is set to two fifths of the phonons' energy, so that a parabolic band's current would be carried at that energy.", "For the coupling and the range of masses, a band is taken as a parabola in each direction, which understates α and the polaron's mass where it flattens further out. Where it doesn't reach the phonons' energy, the parabola is fitted where it comes nearest to that, and is rough. In the coupling, a split-off band counts by its Boltzmann factor at 300 K, or is left out if it's over 0.04 eV away and flat in some direction. A polaron's mass is the conductivity mass times the factor that Feynman's whole solution gives for the ellipsoid that best fits its band.", "With so narrow a calculated gap, ε∞ and a light band's mass can be far off, and the polarons' values with them."]}, "run_times": {"this_property": ["r²SCAN+rVV10 finite-difference Γ-point phonons with their ground state (5 atoms, 135 k-points): 25 s on 16 vCPUs (AMD EPYC).", "r²SCAN DFPT permittivity and Born charges with their ground state (5 atoms, 135 k-points, 648-point k-mesh for the density and further k-points of its own for the field's response): 38 s on 16 vCPUs (AMD EPYC).", "r²SCAN+rVV10 single point with band energies (5 atoms, 135 k-points, bands at 197 k-points): 9 s on 16 vCPUs (AMD EPYC).", "r²SCAN+rVV10 single point with band energies, 2 runs (5 atoms, 135 k-points): 5 s (bands at 1 k-point) and 7 s (bands at 56 k-points) on 4 vCPUs (AMD EPYC).", "r²SCAN+rVV10 single point with band energies (5 atoms, 135 k-points, bands at 169 k-points): 21 s on 4 vCPUs (Intel Xeon).", "Together these used 21 vCPU-minutes."]}}